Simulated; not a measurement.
{"formula": "YCo2NiB", "space_group": "P4/mmm", "property": "optical response and colour of a metal", "method": {"name": "r²SCAN", "program": "dft", "known_error": "In our tests on 21 metals, its reflectance near 633 nm missed the measured one by 4 percentage points in the median, but by 19 to 28 in copper, TiN and AuAl₂, and in an earlier test by 38 in VN."}, "notes": ["The spectrum is that of independent particles, without local fields or spin–orbit coupling. The free electrons' damping isn't calculated, but taken as 0.1 eV. The transitions between bands are smeared by 0.1 eV, and their lifetimes, which would smooth peaks and dips, are left out.", "A reflectance is a flat surface's at normal incidence, and the colour is that of its mirror reflection in daylight. They and ε are means over polarisations. The film is free-standing and has that mean ε, and the sunlight is AM1.5G. The sphere is far smaller than the wavelength, and a value for a range is a mean over photon energy.", "These are the figures of the magnetic order that is given, and can change much with that order. The plasma energy and colour can be far off if the moments are false. Its magnetic order, with its orbitals, has less symmetry than the structure, and so adds to any difference between polarisations. Domains, or warmth, would average that part out.", "The lowest plasmon is taken as the first energy at which ε₁ rises through zero with an ε₂ under 2, or under 5 if that zero is sharp. The strongest peak of energy loss can lie far higher. Over 8 eV ε₁ often grazes zero, so the plasmon can be many eV wide, and another zero could have counted. Its energy hasn't been tested against measurement.", "The remaining notes are on the crystal's structure and ground state.", "r²SCAN puts the magnetic metals Cr, Fe and Co too low in energy beside many of their compounds, so one that has been made can seem unstable, most of all where that element is among its competing phases.", "r²SCAN can give a metal moments that are too large, or that the real one lacks, and can choose the wrong order."], "caution": "The crystal's structure or ground state is in some doubt; see the notes after the results.", "values": {"unscreened_plasma_energy_of_free_electrons_eV": 1.79, "polarisation_of_plasmon_and_onset": "along c", "lowest_plasmon_eV": 14.52, "interband_onset_eV": null, "reflectance_percent": {"450 nm": 45, "550 nm": 49, "633 nm": 51, "650 nm": 54}, "permittivity_at_633_nm": {"ε1": -1.1, "ε2": 16}, "interband_ε2": {"0.5 eV": 55, "0.75 eV": 45, "1 eV": 31, "1.25 eV": 29, "1.5 eV": 31, "2 eV": 15, "3 eV": 12, "5 eV": 7.2}, "plasmonic_quality_−ε1/ε2_at_633_nm": 0.07, "colour_CIELAB": {"L*": 75, "a*": -1, "b*": 3, "C*": 3}, "sunlight_absorbed_by_an_opaque_piece_percent": 46, "daylight_through_a_10_nm_film_percent": 27, "width_of_hyperbolic_range_eV": null, "absorption_of_a_small_sphere_in_water_um2_per_um3": {"400 to 700 nm": 17, "700 to 1350 nm": 4.4}, "mean_interband_ε2_from_800_to_2500_nm": 37}, "structure": {"cell": {"a": 3.982, "c": 3.974}, "sites": [["Y", "1a", 0, 0, 0], ["Co", "2e", 0, 0.5, 0.5], ["Ni", "1c", 0.5, 0.5, 0], ["B", "1d", 0.5, 0.5, 0.5]], "relaxed_in": "r²SCAN", "starting_structure": "a calculated one from the Alexandria database"}, "ground_state": {"method": "r²SCAN", "program": "dft", "energy_above_hull_meV_per_atom": 117, "magnetic_order": "antiferromagnetic"}, "notes_on_the_results": {"notes": ["The free electrons' plasma energy is 1.79 eV (1.8 across c and 1.9 along c). The plasmon is given for light polarised along c, where the crystal conducts best. That polarisation's ε₁ first rises through zero at 0.17 eV, but with an ε₂ of 96 that is too damped to count as a plasmon. The lowest zero that is sharp, or has little loss, is the plasmon at 14.52 eV.", "Up to 8 eV, the mean ε₂ of the transitions between bands has local peaks of 55 at 0.6 eV and 8.4 at 7.2 eV. For light polarised along c, the ε₂ of the transitions between bands is already over 1 at 0.3 eV, the lowest energy that is looked at, so no onset is given. A clear window, in which it stays under 1 just above the plasmon, is looked for only where the plasmon lies under 5 eV.", "At 633 nm, by axis, ε is −0.56 + 18i across c and −2.1 + 13i along c. Depending on the polarisation, the reflectance runs from 48 to 56%, a contrast of 7 points by the unrounded values.", "The absorption of a small sphere of it in water has no strong, clear peak between 0.5 and 5 eV, but rises to 48 μm² per μm³ by 5 eV. The sphere's plasmon needs ε₁ near −3.5 and a small ε₂.", "From 2.35 eV to 3.38 eV, ε₁ is negative for one polarisation and positive for another, and that is the widest of several such stretches. But to count as hyperbolic it has to be larger in size than ε₂ in both, and no such range is 0.05 eV wide. Within that stretch it comes nearest at 2.67 eV, where ε is −1.4 + 15i across c and 1.6 + 10i along c.", "The order of its spins splits polarisations that the structure makes alike, so its contrast between polarisations and any hyperbolic range may owe something to that order, and aren't given as values.", "The remaining notes are on the crystal's structure and ground state.", "In its magnetic order, a distortion strains the crystal by up to 1.6%, which is averaged out in the structure that is given."]}, "run_times": {"this_property": ["r²SCAN single point with independent-particle optics (10 atoms, 9×9×9 k-mesh, 148 bands, k·p interpolation between the k-points, spin-polarised): 89 s on 16 vCPUs (AMD EPYC)."]}}